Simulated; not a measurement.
{"formula": "CaC2", "space_group": "I4/mmm", "property": "surface energy and band edges", "of": {"face": "(0 0 1)", "termination": "C, with Ca at 0.63 Å beneath it as cut"}, "method": {"name": "r²SCAN on a slab, with HSE06 for the band edges that are marked so", "program": "dft", "known_error": "In our tests on ten faces, ionisation energies were on average 0.4 eV off in HSE06 and 0.8 in r²SCAN, and up to 1.1 and 1.7 too low (MgO), and seven faces' affinities 0.3 and 0.4 eV off on average, and up to 0.9 and 1.2; the surface energy is untested."}, "notes": ["The cut breaks 13.4 Ca–C (2.57 Å) bonds per nm², for the two new faces together.", "The slab is bare and stoichiometric. A learned potential (PET-OMat) chose its cut and starting positions, from which r²SCAN relaxed it, with its middle held. A reconstruction may have been missed.", "The remaining notes are on the crystal's structure and ground state.", "The gap in r²SCAN is typically 20 to 30% too narrow, by our tests."], "caution": "Some of these results are doubtful; see the notes after them.", "structure": {"cell": {"a": 3.866, "c": 6.393}, "sites": [["Ca", "2a", 0, 0, 0], ["C", "4e", 0, 0, 0.4021]], "relaxed_in": "r²SCAN", "starting_structure": "a calculated one from the Materials Project", "slab": {"atoms": 21, "thickness_A": 22.4, "surface_cell": {"a": 3.87, "b": 3.87, "gamma": 90.0}}}, "values": {"surface_energy_J_per_m2": 0.65, "ionisation_energy_eV": 6.21, "electron_affinity_eV": 4.55, "ionisation_energy_hse06_eV": 6.84, "electron_affinity_hse06_eV": 4.23, "gap_at_face_eV": 1.66, "tensile_surface_stress_averaged_over_directions_N_per_m": 0.3, "outer_atoms_move_out_from_slab_middle_A": {"C": -0.13}}, "ground_state": {"method": "r²SCAN", "program": "dft", "energy_above_hull_meV_per_atom": 94, "magnetic_order": "none"}, "notes_on_the_results": {"notes": ["Relaxing moves C atoms by up to 1.0 Å, so the values are of a face that has rearranged, and may no longer end as it was cut."]}, "run_times": {"this_property": ["The learned potential PET-OMat, first guess at the structure, which DFT may not use (3 atoms): 10 s on 4 vCPUs (AMD EPYC).", "The learned potential PET-OMat, screening and relaxations of candidate slabs, 3 runs (at most 128 atoms): from 65 s (1 face) to 3.1 min (13 faces) on 16 vCPUs, summing to 6.1 min.", "r²SCAN relaxation in a fixed cell (18 atoms, 16 k-points, cell with vacuum, 3 steps): 11 s on 4 vCPUs (AMD EPYC).", "r²SCAN relaxation in a fixed cell, 7 runs (cell with vacuum): from 9 s (24 atoms, 16 k-points, 2 steps) to 35 s (90 atoms, 6 k-points, 5 steps) on 16 vCPUs (AMD EPYC), summing to 2.1 min.", "r²SCAN single point, 11 runs: from 4 s (3 atoms, 225 k-points) to 25 s (60 atoms, 2 k-points, cell with vacuum) on 4 vCPUs (AMD EPYC), summing to 2.0 min.", "r²SCAN single point, 5 runs (cell with vacuum): from 9 s (21 atoms, 36 k-points) to 42 s (90 atoms, 8 k-points) on 16 vCPUs (AMD EPYC), summing to 1.8 min.", "r²SCAN single point with band energies, 4 runs (cell with vacuum): from 15 s (24 atoms, 25 k-points, bands at 34 k-points) to 73 s (90 atoms, 8 k-points, bands at 14 k-points) on 16 vCPUs (AMD EPYC), summing to 2.2 min.", "r²SCAN single point with band energies, 2 runs (3 atoms, bands at 1 k-point): 4 s (6×6×6 k-mesh) and 4 s (128 k-points) on 4 vCPUs (AMD EPYC).", "HSE06 single point with band energies (3 atoms, 6×6×6 k-mesh, bands at 3 k-points): 7 s on 16 vCPUs (AMD EPYC).", "HSE06 single point, 4 runs (cell with vacuum): from 31 s (18 atoms, 9 k-points) to 4.8 min (60 atoms, 2 k-points) on 16 vCPUs (AMD EPYC), summing to 9.2 min.", "Together these used 5.9 vCPU-hours.", "These runs were for 4 cuts of its faces together."]}}